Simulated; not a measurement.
{"material": "amorphous Si₂₀S₅₃Te₂₇", "family": "infrared chalcogenide glasses", "design": {"base": "S", "second": "Te", "second_percent": 27, "third": "Si", "third_percent": 20, "fourth": null, "fourth_percent": 0}, "nominal_atomic_percent": {"S": 53.0, "Si": 20.0, "Te": 27.0}, "method": "One cell of this glass, which learned potentials quenched from the melt and DFT then relaxed. One cell's values scatter about the glass's. The melts were cooled under a load, which was chosen to bring six trial glasses near their measured densities. So fast a quench leaves more disorder than a real glass has, and the composition may really crystallise or unmix. VASP then calculated the cells in r²SCAN+rVV10 at one k-point, without spin. A cell counts as relaxed if no force is over 0.15 eV/Å. A learned potential proposes how the ions follow a strain or a field, and directions in which it slides are pinned. That can leave one cell's modulus a fifth too high. The moduli are Voigt's averages, an upper bound. Neighbours are counted within 0.4 Å of the sum of their covalent radii but not across four-membered rings, and their means are over the atoms. The mean bond length averages each kind of bond's median. The formation energy is from the elements' crystals and molecules, whose runs had their own cutoff and k-meshes, with no correction. The electrons' responses are plain r²SCAN's. The spectrum is of independent electrons on a finer mesh, with the empty bands raised by HSE06's shift. Tauc's line is fitted where α is 100,000 to 400,000 per cm. The index is at 1550 nm, from that spectrum alone. The index leaves out the defects' absorption, below the Tauc gap or under 0.25 eV in r²SCAN. A nearly gapless cell's index can be a fifth from the others'.", "check_against_measurements": {"summary": "Against measurements on chalcogenide films and glasses, this method's mean error, and its root-mean-square error in a change, were: density 3% low and 4% (32 cases, and 1 with no value); Young's modulus 14% low and 20% (32 cases); index 7% high and 11% (18 cases); dielectric constant κ 4% high and 24% (8 cases, and 2 with no value); Tauc gap 22% low and 29% (27 cases). Over amorphous materials of all sorts, they were 1% high and 2% for 50 bond lengths, and 1% high and 13% for 53 coordination numbers. Between like materials the Tauc gap did no better than predicting no change. There were too few cases to judge dielectric constant κ. No formation energy or thermal conductivity was compared.", "properties": {"density": {"bar": "met", "least_change_taken_as_resolved": "10%"}, "Young's modulus": {"bar": "missed, with an error in a change of 20%, against a bar of 13% and 44% for predicting no change", "least_change_taken_as_resolved": "22%"}, "refractive index": {"bar": "missed, with an error in a change of 11%, against a bar of 3.5% and 22% for predicting no change", "least_change_taken_as_resolved": "13%"}, "mean bond length": {"bar": "missed, with an error in a change of 2.7% among films, against a bar of 2% and 22% for predicting no change", "least_change_taken_as_resolved": "4%"}, "mean coordination number": {"bar": "missed, with an error in a change of 13% (15% among films), against a bar of 10% and 69% for predicting no change", "least_change_taken_as_resolved": "17%"}}, "failed": {"Tauc gap, between like materials": "an error in a change of 29%, against a bar of 9% and 24% for predicting no change"}}, "atoms_in_the_cell": {"S": 53, "Si": 20, "Te": 27}, "density_g_per_cm3": 3.083, "youngs_modulus_gpa": 10.521, "mean_coordination": 2.54, "mean_bond_length_angstrom": 2.316, "formation_energy_ev_per_atom": -0.34, "bulk_modulus_gpa": 9.433, "shear_modulus_gpa": 4.003, "failures": [], "structure_from_the_learned_potential": {"cubic_cell_side_angstrom": 14.586, "positions_angstrom": {"S": [[11.757, 1.61, 5.547], [0.232, 2.182, 3.802], [7.969, 13.137, 9.458], [9.992, 2.963, 11.841], [4.902, 13.664, 4.225], [7.09, 10.505, 11.574], [8.852, 9.287, 0.379], [12.554, 4.509, 3.622], [6.317, 6.719, 6.488], [8.786, 3.012, 0.769], [4.321, 10.293, 4.079], [7.838, 3.68, 7.55], [12.632, 7.083, 8.651], [8.628, 0.554, 4.085], [13.3, 1.436, 9.538], [7.492, 8.533, 11.277], [4.018, 11.872, 7.026], [13.291, 7.661, 5.356], [11.623, 13.035, 7.937], [0.282, 4.569, 6.275], [9.8, 5.94, 6.263], [11.941, 4.143, 0.145], [11.011, 12.921, 4.354], [6.381, 1.812, 10.671], [10.58, 14.402, 10.948], [3.732, 4.441, 5.534], [11.194, 3.388, 8.446], [9.178, 5.965, 13.32], [7.914, 12.155, 5.976], [9.59, 5.836, 9.846], [6.457, 7.048, 0.513], [13.454, 12.966, 11.133], [1.012, 9.845, 2.819], [12.724, 4.674, 11.4], [8.033, 11.922, 2.675], [14.041, 13.062, 2.181], [2.873, 12.161, 1.506], [4.467, 6.816, 3.453], [12.901, 1.399, 13.11], [11.646, 1.252, 2.317], [1.556, 12.677, 4.765], [3.695, 8.783, 0.937], [1.282, 5.545, 3.039], [7.121, 4.522, 4.229], [10.644, 9.498, 6.859], [1.703, 1.86, 7.73], [2.145, 7.567, 5.856], [10.937, 10.726, 10.1], [13.67, 10.285, 7.753], [12.417, 10.0, 0.915], [9.738, 6.239, 1.906], [8.256, 14.529, 0.014], [0.134, 7.045, 8.527]], "Si": [[1.163, 11.982, 2.796], [11.582, 12.753, 10.079], [3.072, 10.182, 2.336], [8.593, 7.23, 0.376], [9.906, 4.774, 0.366], [12.684, 2.383, 3.785], [12.557, 8.586, 7.116], [5.413, 5.605, 4.9], [2.772, 6.053, 4.488], [9.636, 4.729, 8.015], [12.649, 0.382, 11.228], [7.804, 5.238, 6.108], [10.761, 0.428, 4.084], [3.627, 12.101, 4.987], [11.882, 3.262, 12.788], [8.865, 13.012, 4.293], [10.912, 4.237, 10.382], [0.295, 6.689, 6.422], [11.663, 10.933, 8.081], [0.012, 4.268, 4.185]], "Te": [[2.244, 6.082, 11.893], [6.163, 11.396, 9.496], [13.687, 8.705, 11.844], [1.335, 14.271, 13.364], [5.126, 1.151, 12.686], [1.921, 2.775, 13.666], [7.568, 14.147, 7.374], [9.467, 12.693, 0.862], [6.42, 13.387, 13.371], [1.087, 2.22, 9.973], [6.006, 4.244, 10.868], [5.242, 7.531, 11.657], [4.316, 8.581, 9.291], [13.561, 12.017, 0.046], [11.421, 9.463, 13.411], [3.225, 1.046, 0.835], [6.57, 3.722, 14.451], [0.963, 8.39, 13.79], [6.192, 9.463, 0.643], [2.695, 10.47, 12.744], [3.484, 5.073, 14.242], [4.879, 3.115, 1.965], [3.359, 13.526, 11.667], [3.455, 4.398, 9.837], [2.074, 10.095, 10.174], [3.034, 14.2, 7.756], [4.029, 0.926, 5.483]]}}, "structure_relaxed_by_dft": {"cubic_cell_side_angstrom": 14.539, "positions_angstrom": {"S": [[11.579, 1.739, 5.527], [0.184, 2.209, 3.866], [7.953, 13.113, 9.356], [9.922, 3.045, 11.881], [5.068, 13.692, 3.964], [7.187, 10.358, 11.389], [8.315, 9.287, 0.152], [12.542, 4.608, 3.65], [6.429, 6.604, 6.624], [8.749, 3.03, 0.918], [3.954, 10.487, 4.381], [7.883, 3.515, 7.476], [12.59, 6.996, 8.812], [8.565, 0.493, 3.959], [13.509, 1.674, 9.488], [7.532, 8.436, 10.856], [3.72, 12.466, 6.995], [13.227, 7.598, 5.521], [11.597, 12.996, 7.789], [0.288, 4.516, 6.367], [9.856, 5.769, 6.198], [11.776, 4.298, 0.195], [11.06, 12.972, 4.361], [6.614, 1.608, 10.497], [10.634, 0.122, 10.694], [3.75, 4.437, 5.672], [11.196, 3.318, 8.519], [8.827, 5.918, 13.308], [7.908, 12.075, 5.853], [9.543, 5.827, 9.747], [6.058, 6.959, 0.622], [13.454, 13.112, 10.972], [0.647, 10.22, 3.175], [12.648, 4.763, 11.427], [8.309, 11.745, 2.538], [13.942, 13.302, 1.843], [2.774, 12.043, 1.517], [4.49, 6.9, 3.681], [12.883, 1.502, 13.053], [11.589, 1.364, 2.301], [1.54, 13.33, 4.521], [3.236, 8.576, 1.463], [1.342, 5.54, 3.148], [7.062, 4.5, 4.201], [10.573, 9.414, 7.031], [1.962, 1.369, 7.457], [2.116, 7.534, 5.998], [10.866, 10.934, 10.174], [13.604, 10.204, 7.934], [12.09, 10.247, 1.078], [9.466, 6.393, 1.885], [8.434, 14.463, 0.02], [0.132, 7.025, 8.678]], "Si": [[1.016, 12.278, 2.72], [11.576, 12.929, 9.942], [2.706, 10.221, 2.632], [8.169, 7.214, 0.366], [9.706, 4.861, 0.425], [12.592, 2.477, 3.797], [12.49, 8.517, 7.293], [5.442, 5.6, 5.034], [2.791, 6.05, 4.628], [9.642, 4.612, 7.982], [12.718, 0.58, 11.101], [7.847, 5.107, 6.073], [10.696, 0.499, 4.043], [3.495, 12.527, 4.839], [11.809, 3.349, 12.818], [8.928, 12.923, 4.181], [10.859, 4.276, 10.397], [0.277, 6.634, 6.576], [11.604, 10.919, 8.156], [0.018, 4.289, 4.258]], "Te": [[2.294, 5.63, 11.479], [6.153, 11.385, 9.425], [13.377, 9.306, 12.007], [1.565, 13.788, 13.017], [5.268, 0.74, 12.4], [2.064, 2.339, 13.263], [7.621, 14.084, 7.223], [9.777, 12.663, 0.805], [6.775, 13.169, 13.299], [1.455, 2.129, 9.719], [6.222, 3.958, 10.892], [5.36, 7.371, 11.341], [4.09, 8.644, 9.287], [13.663, 11.802, 14.465], [11.125, 9.313, 13.614], [3.203, 0.669, 0.618], [6.482, 3.692, 0.21], [0.523, 7.639, 13.423], [5.815, 9.399, 0.878], [2.656, 9.431, 13.394], [3.264, 4.851, 13.958], [4.509, 2.881, 2.07], [3.701, 12.819, 11.385], [3.814, 4.124, 9.54], [2.19, 10.231, 10.697], [4.119, 0.243, 7.576], [4.527, 1.368, 4.75]]}}, "run_times": ["melt and quench on a learned NEP in LAMMPS, and an anneal on PET-MAD-S 1.6, 6 runs (100 atoms): 1,359 to 1,423 s each on 4 vCPUs (AMD EPYC).", "r²SCAN+rVV10 relaxation in VASP, 6 runs (100 atoms): 538 to 1,885 s each on 16 vCPUs (AMD EPYC, Intel Xeon).", "r²SCAN response to a field in VASP, with no result, 2 runs: 105 to 4,987 s each on 16 vCPUs (AMD EPYC).", "r²SCAN+rVV10 elastic constants in VASP, 6 runs (100 atoms): 1,083 to 1,577 s each on 16 vCPUs (AMD EPYC, Intel Xeon).", "HSE06 levels in VASP, 4 runs (100 atoms): 154 to 1,188 s each on 16 vCPUs (Intel Xeon).", "r²SCAN optical spectrum in VASP, 4 runs (100 atoms): 511 to 912 s each on 16 vCPUs (AMD EPYC, Intel Xeon).", "r²SCAN response to a field in VASP, 2 runs (100 atoms): 2,970 to 4,806 s each on 16 vCPUs (AMD EPYC).", "r²SCAN+rVV10 force constants in VASP, 2 runs (100 atoms): 577 to 737 s each on 16 vCPUs (AMD EPYC, Intel Xeon)."]}